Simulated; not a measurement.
{"formula": "Ti2AlSb3", "space_group": "P-4m2", "property": "relaxed structure and formation energy", "method": {"name": "r²SCAN", "program": "dft", "known_error": "On compounds other than oxides and halides in our tests, it missed measured formation enthalpies by 0.06 eV per atom and volumes by 1.6% on average. Its competing phases and elements may have used any of our builds. Put on one zero, their energies agreed within 0.13 meV per atom in nine of ten, but about one magnetic run in fifty ended in another state."}, "notes": ["A learned potential took the relaxation's first steps, and DFT finished it. No distortion of lower symmetry was looked for, except any that an order of spins or orbitals brings, so the crystal may be unstable against one.", "The values with spin–orbit coupling rest on a further run, with no atom moved. All the others leave it out.", "The hull is built from a list of measured and predicted phases of these elements, in the same method. Most of those were relaxed by a learned potential and then loosely by DFT, which in a few left the potential's cell as it was.", "In our tests the cohesive energies of 22 transition metals missed by 0.4 eV per atom on average, and a compound carries its elements' errors in proportion.", "The states at the Fermi level are averaged over about 0.1 eV.", "A label such as Sb1 counts that element's sites, in the structure's order.", "The formation energy is relative to ω-Ti (lower in r²SCAN than its usual form), fcc Al and rhombohedral Sb.", "Our list of phases has no other structure of this formula, so none was compared."], "structure": {"cell": {"a": 3.825, "c": 8.348}, "sites": [["Ti", "2g", 0, 0.5, 0.2601], ["Al", "1a", 0, 0, 0], ["Sb", "1b", 0.5, 0.5, 0], ["Sb", "2g", 0, 0.5, 0.6183]], "relaxed_in": "r²SCAN", "before_relaxation": {"source": "a calculated one, made by putting other elements into a structure from the Materials Project or the Crystallography Open Database and relaxing it with the learned potential PET-OMat", "space_group": "P-4m2", "cell": {"a": 3.857, "c": 8.332}, "sites": [["Ti", "2g", 0, 0.5, 0.26], ["Al", "1a", 0, 0, 0], ["Sb", "1b", 0.5, 0.5, 0], ["Sb", "2g", 0, 0.5, 0.6176]]}}, "values": {"formation_energy_eV_per_atom": -0.412, "energy_above_hull_meV_per_atom": 57, "cohesive_energy_eV_per_atom": 3.84, "band_gap_eV": 0.0, "states_at_fermi_level_per_eV_per_atom": 0.43, "unenhanced_sommerfeld_coefficient_mJ_per_K2_per_mol_of_atoms": 1.03, "density_g_per_cm3": 6.64, "volume_Å3_per_atom": 20.35, "magnetic_order": "none", "formation_energy_with_spin_orbit_eV_per_atom": -0.41, "band_gap_with_spin_orbit_eV": 0.0, "states_at_fermi_level_with_spin_orbit_per_eV_per_atom": 0.44, "dimensions_of_bonding": 3, "is_polar": false, "nearest_neighbours_Å": {"Al–Sb": 2.7, "Ti–Sb": 2.89}, "neighbours": {"Ti": "7 Sb (6 at 2.89 and 1 at 2.99 Å) and 2 Al at 2.89 Å", "Al": "4 Sb at 2.70 Å and 4 Ti at 2.89 Å", "Sb1": "4 Al at 2.70 Å and 4 Ti at 2.89 Å", "Sb2": "5 Ti (4 at 2.89 and 1 at 2.99 Å) and 4 Sb at 3.35 Å"}, "shortest_distances_of_other_pairs_Å": {"Ti–Ti": 3.82, "Al–Al": 3.82}, "lowest_mixture_of_other_formulas": [{"formula": "TiSb", "space_group": "P6_3/mmc", "share_of_atoms": 0.667, "formation_energy_eV_per_atom": -0.567, "structure_is_from": "the Materials Project"}, {"formula": "AlSb", "space_group": "F-43m", "share_of_atoms": 0.333, "formation_energy_eV_per_atom": -0.27, "structure_is_from": "the Materials Project"}], "energy_above_that_mixture_meV_per_atom": 57}, "notes_on_the_results": {"notes": ["The relaxed crystal is itself among the listed phases, one from Alexandria.", "No lower state came from starting with parallel or opposed spins. The first, coarse run had moments, which died in the relaxation."]}, "run_times": {"relaxation_and_ground_state": ["r²SCAN single point, 13 runs: from 7 s (6 atoms, 300 k-points, light settings) to 34 s (12 atoms, 150 k-points, spin-polarised, light settings) on 4 vCPUs (AMD EPYC), summing to 3.2 min.", "r²SCAN single point (12 atoms, 192 k-points, spin-polarised, light settings): 13 s on 16 vCPUs (AMD EPYC).", "r²SCAN relaxation, 2 runs (6 atoms, 294 k-points, spin-polarised, 5 steps): 10 to 11 s each on 16 vCPUs (AMD EPYC).", "r²SCAN single point with band energies (6 atoms, 384 k-points, bands at 178 k-points): 14 s on 4 vCPUs (AMD EPYC).", "r²SCAN single point with density of states (6 atoms, 144 k-points, 1,152-point k-mesh for the density of states): 12 s on 4 vCPUs (AMD EPYC).", "r²SCAN+SOC single point with density of states (6 atoms, 144 k-points, 1,152-point k-mesh for the density of states): 15 s on 16 vCPUs (AMD EPYC).", "Together these used 28 vCPU-minutes."]}}